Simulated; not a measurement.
{"formula": "La3Al2Sn4", "space_group": "C2/m", "property": "electric field gradients and quadrupole couplings", "method": {"name": "r²SCAN", "program": "dft", "known_error": "In our tests on 74 crystals, 83 quadrupole couplings of various elements lay typically 10% from the measured ones, and within 25% four times in five, though small ones can be far off."}, "notes": ["The gradients are for atoms at rest. Vzz is the tensor's principal value of largest size. A coupling is the size of eQVzz/h, for the isotope's tabulated quadrupole moment Q (Stone, IAEA, INDC(NDS)-0833, 2021). A site's number counts its element's sites in the structure's order.", "Spin–orbit coupling is left out, which can move the gradients at and beside Sn. In our tests it moved some heavy elements' by next to nothing, and Bi's in Bi₂Se₃ by over half."], "caution": "Some of these results are doubtful; see the notes after them.", "values": {"sites": {"La1": {"Vzz_1e21_V_per_m2": 4.25, "asymmetry": 0.61, "isotope": "139La", "quadrupole_coupling_size_MHz": 21.2, "highest_NQR_line_MHz": 4.36}, "La2": {"Vzz_1e21_V_per_m2": 2.07, "asymmetry": 0.57, "isotope": "139La", "quadrupole_coupling_size_MHz": 10.3, "highest_NQR_line_MHz": 2.14}, "Al": {"Vzz_1e21_V_per_m2": 1.05, "asymmetry": 0.7, "Vzz_axis": "at 85° to its shortest bond (to Sn)", "isotope": "27Al", "quadrupole_coupling_size_MHz": 3.73, "highest_NQR_line_MHz": 1.04}, "Sn1": {"Vzz_1e21_V_per_m2": 4.24, "asymmetry": 0.16}, "Sn2": {"Vzz_1e21_V_per_m2": -17.4, "asymmetry": 0.17}}}, "structure": {"cell": {"a": 12.116, "b": 4.639, "c": 9.578, "beta": 112.51}, "sites": [["La", "2a", 0, 0, 0], ["La", "4i", 0.3756, 0, 0.3118], ["Al", "4i", 0.3162, 0, 0.6632], ["Sn", "4i", 0.0928, 0, 0.3953], ["Sn", "4i", 0.2915, 0, 0.9369]], "relaxed_in": "r²SCAN", "starting_structure": "a guess, made by putting other elements into a known structure and scaling its cell"}, "ground_state": {"method": "r²SCAN", "program": "dft", "energy_above_hull_meV_per_atom": 66, "magnetic_order": "none"}, "notes_on_the_results": {"notes": ["By Löwdin's projections, Al's p orbital along the axis of Vzz holds 0.67 electrons, and the two across it 0.71 each on average. These counts move charge from anions to cations, so they compare only between sites with like neighbours, and to about 0.03 electron. In our tests an imbalance of under 0.2 electron followed the gradient poorly.", "At La1, La2, Sn1 and Sn2, a coarser mesh of k-points may change the gradient by up to a quarter, or by 0.04 × 10²¹ V/m² where it is small."]}, "run_times": {"this_property": ["r²SCAN single point with electric field gradients, 2 runs (9 atoms): 17 s (810 k-points) and 36 s (1,728 k-points) on 16 vCPUs (AMD EPYC).", "r²SCAN single point (9 atoms, 432 k-points): 15 s on 16 vCPUs (AMD EPYC).", "Together these used 18 vCPU-minutes."]}}